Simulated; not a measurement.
{"formula": "EuGe2", "space_group": "Cmmm", "property": "magnetic ordering temperature, exchange couplings and magnons", "method": {"name": "r²SCAN+U (U = 5.4 eV on Eu) linear response, with a classical Monte Carlo", "program": "The DFT code and UppASD 6.0.2"}, "notes": ["These values belong to the calculated collinear order, which may well not be the real one, and another order would have others.", "The spins are turned slightly, with all the electrons free to relax, and the energy is mapped on E = −Σ J e·e over pairs of unit vectors, so a positive J favours parallel spins.", "The model leaves out anisotropy, which can hold a collinear order against a small gain.", "The Curie–Weiss temperature is much rougher than an ordering temperature, and can have the wrong sign where couplings compete.", "A coupling's neighbours are the number of such pairs that an atom of its first site has, on average.", "The remaining notes are on the crystal's structure and ground state.", "r²SCAN puts Eu's filled 4f levels too high, which narrows the gap of a compound of divalent Eu or closes it, and its volume can be 5% too small.", "r²SCAN can choose the wrong magnetic order in a metal."], "caution": "Some of these results are doubtful; see the notes after them.", "values": {"neel_temperature_K": null, "mean_field_temperature_K": null, "curie_weiss_temperature_K": -67, "model_keeps_the_order": false, "magnon_bandwidth_meV": null, "mean_spins_with_what_they_induce_μB": {"Eu": 7.07}, "chief_couplings": [{"pair": "Eu–Eu", "distance_Å": 4.27, "neighbours": 4, "spins": "opposed", "J_meV": -0.84}, {"pair": "Eu–Eu", "distance_Å": 4.3, "neighbours": 2, "spins": "parallel", "J_meV": -0.81}, {"pair": "Eu–Eu", "distance_Å": 4.56, "neighbours": 2, "spins": "parallel", "J_meV": -1.1}, {"pair": "Eu–Eu", "distance_Å": 6.06, "neighbours": 8, "spins": "opposed", "J_meV": -0.7}, {"pair": "Eu–Eu", "distance_Å": 6.27, "neighbours": 4, "spins": "parallel", "J_meV": -0.76}, {"pair": "Eu–Eu", "distance_Å": 8.85, "neighbours": 8, "spins": "opposed", "J_meV": -0.37}, {"pair": "Eu–Eu", "distance_Å": 9.13, "neighbours": 2, "spins": "parallel", "J_meV": 0.62}]}, "structure": {"cell": {"a": 4.565, "b": 7.216, "c": 4.297}, "sites": [["Eu", "2a", 0, 0, 0], ["Ge", "4j", 0, 0.3275, 0.5]], "relaxed_in": "r²SCAN", "starting_structure": "a calculated one from the Materials Project"}, "ground_state": {"method": "r²SCAN", "program": "dft", "energy_above_hull_meV_per_atom": 54, "magnetic_order": "antiferromagnetic"}, "notes_on_the_results": {"notes": ["Europium's couplings are weak, so they can be sensitive to the PAW data, to the U, and to the orbitals on which that acts, which here are orthogonalised pseudo-atomic ones.", "In this calculation it is a metal.", "All of one atom's couplings add up to: Eu +3.77 meV. In such a sum each counts as positive where it favours this order. The model fades them out between 12 and 24 Å, and each sum is of the faded ones, though the chief couplings are given whole. Couplings that aren't listed change these sums markedly. In the model, parallel spins lie 11 meV per spin above this order, with the structure held.", "Cooled in UppASD, the model ends in another collinear order, 4.7 meV per spin below this order. That gain is 71.5% of the cooled state's energy. In that state the Eu–Eu pairs at 4.27 Å that are opposed in this order have a mean cosine of +1.00, and the Eu–Eu pairs at 6.27 Å that are parallel in this order have a mean cosine of −1.00.", "In a classical Monte Carlo (UppASD) the cooled state orders at 45 K, against 51 K in mean field. Since that state isn't the collinear order that was calculated, neither of its temperatures is given as a value. Couplings from small turns may not hold so far from the calculated order, so they suggest only that turning some spins would lower it.", "The response is on a k-mesh of 648 points, with a smearing of 0.1 eV.", "A metal's distant couplings converge slowly. In our test on 142 metals of up to 16 atoms, by the force theorem, a k-mesh 1.5 times as fine, with the couplings faded out by 36 Å, changed the mean-field temperature by a median 1%. It changed those stiffnesses and magnon speeds that we would give as values by a median 3%, and one in ten by over 14%, and it reversed the order's stability against small turns in 9 of the metals.", "The remaining notes are on the crystal's structure and ground state.", "The crystal's relaxation began in space group P-3m1 with 3 atoms in the primitive cell, and didn't keep that symmetry.", "The crystal lies 54 meV per atom above another structure of this formula, one from the Materials Project in space group P-3m1."]}, "run_times": {"this_property": ["r²SCAN+U single point (6 atoms, 96 k-points, spin-polarised, light settings): 11 s on 4 vCPUs (AMD EPYC).", "r²SCAN+U single point with exchange couplings (6 atoms, 648 k-points, spin-polarised): 5.6 min on 16 vCPUs (Intel Xeon).", "UppASD, classical Heisenberg Monte Carlo temperature scan with the model's ground state (2 spins and 830 couplings per cell, supercells of some thousands of spins): 7.8 min on 2 vCPUs (AMD EPYC).", "Together these used 1.8 vCPU-hours."]}}